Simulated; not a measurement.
{"formula": "V2O5", "space_group": "C2/m", "property": "orbital make-up of the electronic states", "method": {"name": "r²SCAN+rVV10, with Löwdin's projections of the states", "program": "our DFT code", "known_error": "In our tests on 61 crystals, our DFT code and VASP agreed within 0.05 eV on a centre and 1 point on a share nine times in ten, but another choice of orbitals often changes a share by 10 to 60% of itself, and typically moves a centre by 0.1 eV, or by 0.3 for an early metal's d and 0.7 for a metal's p."}, "notes": ["Our DFT code projects the states on free atoms' orbitals, made orthogonal by Löwdin's method, and our own script averages over energy, so counts and shares are approximate.", "A shell's centre is the mean energy of the middle 80% of its filled states, over all its element's atoms, and its marks are the means around their 10% and 90% points. Its count includes its share of the bonds, so a formally empty shell has one too.", "What a shell has below the lowest energy that is counted, as in the 2s bands of N, O and F, is left out, so its count can be short.", "Energies are from the valence-band top, and states are counted down to −12 eV. A shell may have gaps between its marks, so its centre is a mean and needn't be a level. Weight in a distant band can pull a mark far out, and the centre too.", "The shares of the highest filled and the lowest empty state are means over any states that are degenerate with them. Those within 0.3 eV can differ, since a flatter band nearby can outweigh that state.", "The rest of the states lies in shells that aren't named, such as most elements' outer s, or in no orbital, as between the atoms. Most metals' empty p shells aren't projected on, so their neighbours' counts and shares take in part of that weight.", "The remaining notes are on the crystal's structure and ground state.", "The gap in r²SCAN+rVV10 is typically 20 to 30% too narrow, by our tests."], "caution": "The crystal's structure or ground state is in some doubt; see the notes after the results.", "values": {"filled_shells": {"V 3d": {"electrons_per_atom": 2.9, "centre_eV": -3.4, "lower_mark_eV": -4.9, "upper_mark_eV": -1.8}, "O 2p": {"electrons_per_atom": 4.7, "centre_eV": -2.49, "lower_mark_eV": -4.7, "upper_mark_eV": -0.6}}, "shares_within_0.3_eV_of_the_valence_band_top_percent": {"O 2p": 98, "V 3d": 1, "the rest": 1}, "shares_within_0.3_eV_of_the_conduction_band_bottom_percent": {"V 3d": 89, "O 2p": 10, "the rest": 1}, "shares_of_the_highest_filled_state_percent": {"O 2p": 98, "V 3d": 1, "the rest": 1}, "shares_of_the_lowest_empty_state_percent": {"V 3d": 95, "O 2p": 5}}, "structure": {"cell": {"a": 11.509, "b": 3.539, "c": 4.241, "beta": 90.38}, "sites": [["V", "4i", 0.1483, 0, 0.1091], ["O", "2a", 0, 0, 0], ["O", "4i", 0.1467, 0, 0.4811], ["O", "4i", 0.3186, 0, 0.9988]], "relaxed_in": "r²SCAN+rVV10", "starting_structure": "a calculated one from the Materials Project"}, "ground_state": {"method": "r²SCAN+rVV10", "program": "our DFT code", "energy_above_hull_meV_per_atom": 15, "magnetic_order": "none"}, "notes_on_the_results": {"notes": ["The remaining notes are on the crystal's structure and ground state.", "The crystal's relaxation began in space group P-1 with 14 atoms in the primitive cell, and ended within 0.03 Å of the higher symmetry of space group C2/m.", "The crystal lies 15 meV per atom above another structure of this formula, one from our own calculations in space group P4/n."]}, "run_times": {"this_property": ["Our DFT code, r²SCAN+rVV10 single point with density of states (7 atoms, 384 k-points, 3,328-point k-mesh for the density of states): 13 s on 16 vCPUs (AMD EPYC)."]}}